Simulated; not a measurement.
{"formula": "AlNpO3", "space_group": "R-3c", "property": "electric field gradients and quadrupole couplings", "method": {"name": "r²SCAN+U (U = 1 eV on Np)", "program": "dft", "known_error": "In our tests on 74 crystals, none a known magnet or with a U, 83 quadrupole couplings lay typically 10% from the measured ones, but small ones can be far off, and in four salts with nearly degenerate d orbitals Fe's Mössbauer splittings were mostly 1.6 to 3 times too large."}, "notes": ["The gradients are for atoms at rest. Vzz is the tensor's principal value of largest size. A coupling is the size of eQVzz/h, for the isotope's tabulated quadrupole moment Q (Stone, IAEA, INDC(NDS)-0833, 2021).", "Spin–orbit coupling is left out, which can move the gradients at and beside Np. In our tests it moved some heavy elements' by next to nothing, and Bi's in Bi₂Se₃ by over half.", "The gradients are those of the magnetic state, whose order, uneven filling of the orbitals or slight distortion can give a site a gradient or an asymmetry that the structure's symmetry forbids. Where it makes a site's atoms differ, the largest is given. An NQR line leaves out the hyperfine field of that order, which would split it.", "The remaining notes are on the crystal's structure and ground state.", "The ground state's moments on neptunium are the spins alone, without the orbital moments that spin–orbit coupling brings. The real moments on neptunium, and their order, may be quite different, or they may vanish.", "With spin–orbit coupling a gap in r²SCAN+U is usually too narrow, so it needn't be nearer the real one than the gap without.", "r²SCAN+U can choose the wrong magnetic order, or give one to a crystal that really has none."], "caution": "The crystal's structure or ground state is in some doubt; see the notes after the results.", "structure": {"cell": {"a": 5.326, "c": 12.99}, "sites": [["Al", "6b", 0, 0, 0], ["Np", "6a", 0, 0, 0.25], ["O", "18e", 0.4717, 0, 0.25]], "relaxed_in": "r²SCAN+U (U = 1 eV on Np)", "starting_structure": "a calculated one from the Open Quantum Materials Database"}, "values": {"sites": {"Al": {"Vzz_1e21_V_per_m2": 0.061, "asymmetry": 0.0, "Vzz_axis": "along c", "isotope": "27Al", "quadrupole_coupling_size_MHz": 0.216, "highest_NQR_line_MHz": 0.065}, "Np": {"Vzz_1e21_V_per_m2": null}, "O": {"Vzz_1e21_V_per_m2": 1.36, "asymmetry": 0.29, "isotope": "17O", "quadrupole_coupling_size_MHz": 0.841, "highest_NQR_line_MHz": 0.248}}}, "ground_state": {"method": "r²SCAN+U", "program": "dft", "energy_above_hull_meV_per_atom": 0, "magnetic_order": "antiferromagnetic"}, "notes_on_the_results": {"notes": ["In 10²¹ V/m², Vzz comes out as +4.79 (asymmetry 0.00) at Np. That isn't given as a value, since the f shell may be partly filled, and this calculation can't be relied on for which of its orbitals are filled.", "By Löwdin's projections, Al's p orbital along the axis of Vzz holds 0.45 electrons, and the two across it 0.45 each on average. These counts move charge from anions to cations, so they compare only between sites with like neighbours, and to about 0.03 electron. In our tests an imbalance of under 0.2 electron followed the gradient poorly.", "The remaining notes are on the crystal's structure and ground state.", "The electrons with a U may settle in several states, and this is the lowest that a search found in this cell."]}, "run_times": {"this_property": ["r²SCAN+U single point with electric field gradients (10 atoms, 7×7×7 k-mesh, spin-polarised): 2.4 min on 4 vCPUs (Intel Xeon).", "r²SCAN+U single point (10 atoms, 7×7×7 k-mesh, spin-polarised): 63 s on 4 vCPUs (Intel Xeon).", "Together these used 14 vCPU-minutes."]}}